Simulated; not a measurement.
{"formula": "ZrSi2", "space_group": "Cmcm", "property": "relaxed structure and ground state", "method": {"name": "r²SCAN", "program": "VASP 6.6.1", "in_general": "The crystal is relaxed with density functional theory in VASP, a plane-wave PAW code, using r²SCAN, a meta-GGA functional, with spin. DFT starts from a learned potential's guess (PET-MAD or PET-OMat) where that lies near the starting structure, and from the starting structure too where the guess goes far. A few collinear magnetic orders are tried wherever a moment survives, and the relaxation keeps the starting symmetry unless such an order lowers it. All this is at 0 K, for perfectly ordered crystals, without zero-point energy, spin–orbit coupling, a Hubbard U or long-range dispersion forces. VASP gives the energies, forces and stresses, and our own optimiser moves the atoms and the cell, with the stress corrected for the finite cutoff."}, "structure": {"cell": {"a": 3.688, "b": 14.885, "c": 3.663}, "sites": [["Zr", "4c", 0, 0.1061, 0.25], ["Si", "4c", 0, 0.4484, 0.25], ["Si", "4c", 0, 0.7497, 0.25]], "relaxed_in": "r²SCAN", "starting_structure": "a measured one from the Crystallography Open Database", "before_relaxation": {"space_group": "Cmcm", "cell": {"a": 3.706, "b": 14.735, "c": 3.672}, "sites": [["Zr", "4c", 0, 0.1054, 0.25], ["Si", "4c", 0, 0.4478, 0.25], ["Si", "4c", 0, 0.7504, 0.25]]}}, "values": {"volume_Å3_per_atom": 16.76, "density_g_per_cm3": 4.87, "formation_energy_eV_per_atom": -0.655, "cohesive_energy_eV_per_atom": 5.66, "band_gap_eV": 0.0, "magnetic_order": "none"}, "measured": ["Measured at an unlisted temperature: a = 3.706 Å, b = 14.735 Å and c = 3.672 Å (Zatorska et al., Journal of Alloys and Compounds 346, 154, 2002; COD 1532424). The relaxed volume is 0.3% larger. In the measured cell, the relaxed fractional coordinates put every atom within 0.01 Å of its measured place."], "notes_on_the_results": {"notes": ["Relaxed ZrSi₂: space group Cmcm, 6 atoms in the primitive cell, 16.76 Å³ per atom, 4.87 g/cm³", "Neighbours: Zr has 10 Si (4 at 2.72, 4 at 2.82 and 2 at 2.98 Å). Si1 has 2 Si at 2.39 Å (100° apart) and 6 Zr (4 at 2.72 and 2 at 2.98 Å). Si2 has 4 Si at 2.60 Å and 4 Zr at 2.82 Å. The shortest Zr–Zr distance is 3.65 Å.", "Formation energy: −0.655 eV per atom, from ω-Zr (space group P6/mmm, lower in r²SCAN than its usual form) and Si (space group Fd-3m).", "Cohesive energy: 5.66 eV per atom, from free atoms. The elements' own are Zr 5.68, Si 4.67. These all leave out spin–orbit coupling, which usually lowers a free atom's energy more than a bound one's, and so would probably lower the crystal's cohesive energy by up to about 0.05 eV per atom.", "Magnetism: no moments. No lower state came from starting with parallel spins.", "Band gap (r²SCAN): none, so it is a metal. Its electrons could fill whole bands, but these overlap the next by at least 1.09 eV. The density of states at the Fermi level, averaged over about 0.1 eV, is 0.22 per eV per atom."]}, "run_times": {"this_calculation": ["VASP, r²SCAN single point, 4 runs (6 atoms): from 42 s (280 k-points, light settings) to 98 s (280 k-points, spin-polarised, light settings) on 4 vCPUs (AMD EPYC), summing to 4.6 min.", "The learned potential PET-OMat, finite-difference Hessian to precondition DFT's relaxation, 2 runs (6 atoms): 9 to 12 s each on 4 vCPUs (Intel Xeon).", "VASP, r²SCAN relaxation (6 atoms, 216 k-points, 3 steps): 2.7 min on 4 vCPUs (AMD EPYC).", "VASP, r²SCAN relaxation (6 atoms, 448 k-points, 2 steps): 82 s on 16 vCPUs (AMD EPYC).", "VASP, r²SCAN single point with band energies (6 atoms, 448 k-points, bands at 214 k-points): 94 s on 16 vCPUs (AMD EPYC).", "Together these used 78 vCPU-minutes."]}}